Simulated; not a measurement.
{"formula": "Ca2Pd3P4", "space_group": "I4/mmm", "property": "electric field gradients and quadrupole couplings", "method": {"name": "r²SCAN", "program": "dft", "known_error": "In our tests on 74 crystals, 83 quadrupole couplings of various elements lay typically 10% from the measured ones, and within 25% four times in five, though small ones can be far off."}, "notes": ["The gradients are for atoms at rest. Vzz is the tensor's principal value of largest size. A coupling is the size of eQVzz/h, for the isotope's tabulated quadrupole moment Q (Stone, IAEA, INDC(NDS)-0833, 2021). A site's number counts its element's sites in the structure's order."], "caution": "Some of these results are doubtful; see the notes after them.", "values": {"sites": {"Ca1": {"Vzz_1e21_V_per_m2": -1.71, "asymmetry": 0.0, "Vzz_axis": "along c", "isotope": "43Ca", "quadrupole_coupling_size_MHz": 1.69, "highest_NQR_line_MHz": 0.361}, "Ca2": {"Vzz_1e21_V_per_m2": 0.05, "asymmetry": 0.0, "Vzz_axis": "along c", "isotope": "43Ca", "quadrupole_coupling_size_MHz": 0.048, "highest_NQR_line_MHz": 0.01}, "Pd1": {"Vzz_1e21_V_per_m2": null}, "Pd2": {"Vzz_1e21_V_per_m2": null}, "Pd3": {"Vzz_1e21_V_per_m2": null}, "P1": {"Vzz_1e21_V_per_m2": 0.8, "asymmetry": 0.0}, "P2": {"Vzz_1e21_V_per_m2": 4.12, "asymmetry": 0.0}, "P3": {"Vzz_1e21_V_per_m2": -8.25, "asymmetry": 0.26}}}, "structure": {"cell": {"a": 4.124, "c": 38.421}, "sites": [["Ca", "4e", 0, 0, 0.0637], ["Ca", "4e", 0, 0, 0.1841], ["Pd", "4c", 0, 0.5, 0], ["Pd", "4d", 0, 0.5, 0.25], ["Pd", "4e", 0, 0, 0.3466], ["P", "4e", 0, 0, 0.2844], ["P", "4e", 0, 0, 0.4663], ["P", "8g", 0, 0.5, 0.1215]], "relaxed_in": "r²SCAN", "starting_structure": "a guess, made by putting other elements into another crystal's structure, and relaxing or resizing it with learned potentials"}, "ground_state": {"method": "r²SCAN", "program": "dft", "energy_above_hull_meV_per_atom": 150, "magnetic_order": "none"}, "notes_on_the_results": {"notes": ["In 10²¹ V/m², Vzz comes out as +8.69 (asymmetry 0.31) at Pd1, +2.72 (asymmetry 0.00) at Pd2 and −4.5 (asymmetry 0.00) at Pd3. That isn't given as a value, since it's what is left of large parts that cancel, on which our codes have disagreed.", "At Ca2, a coarser mesh of k-points changes the gradient by 17%.", "At P1, P2 and P3, a coarser mesh of k-points may change the gradient by up to a quarter, or by 0.04 × 10²¹ V/m² where it is small."]}, "run_times": {"this_property": ["r²SCAN single point with electric field gradients, 2 runs (18 atoms): 10 s (288 k-points) and 26 s (576 k-points) on 16 vCPUs (Intel Xeon)."]}}